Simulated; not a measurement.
{"formula": "Sr3ScZn4", "space_group": "P4/mmm", "property": "relaxed structure and formation energy", "method": {"name": "r²SCAN", "program": "dft", "known_error": "On alloys and other crystals with few anions or none in our tests, it missed measured formation enthalpies by 0.05 eV per atom and volumes by 1.5% on average. Its competing phases and elements may have used any of our builds. Put on one zero, their energies agreed within 0.13 meV per atom in nine of ten, but about one magnetic run in fifty ended in another state."}, "notes": ["The hull is built from a list of measured and predicted phases of these elements, in the same method. Most of those were relaxed by a learned potential and then loosely by DFT, which in a few left the potential's cell as it was.", "In our tests the cohesive energies of 22 transition metals missed by 0.4 eV per atom on average, and a compound carries its elements' errors in proportion.", "The states at the Fermi level are averaged over about 0.1 eV.", "A label such as Sr1 counts that element's sites, in the structure's order.", "The formation energy is relative to fcc Sr (ferromagnetic in r²SCAN, unlike the real metal; the moments lower that metal by about 8 meV per Sr atom), hcp Sc (ferromagnetic in r²SCAN, unlike the real metal; the moments lower that metal by about 40 meV per Sc atom) and hcp Zn.", "Our list of phases has no other structure of this formula, so none was compared."], "structure": {"cell": {"a": 3.701, "c": 15.139}, "sites": [["Sr", "1a", 0, 0, 0], ["Sr", "2g", 0, 0, 0.2665], ["Sc", "1b", 0, 0, 0.5], ["Zn", "2h", 0.5, 0.5, 0.1318], ["Zn", "2h", 0.5, 0.5, 0.4113]], "relaxed_in": "r²SCAN", "before_relaxation": {"source": "a guess, made by putting other elements into a known structure and scaling its cell", "space_group": "P4/mmm", "cell": {"a": 3.76, "c": 15.004}, "sites": [["Sr", "1a", 0, 0, 0], ["Sr", "2g", 0, 0, 0.2534], ["Sc", "1b", 0, 0, 0.5], ["Zn", "2h", 0.5, 0.5, 0.1264], ["Zn", "2h", 0.5, 0.5, 0.385]]}}, "values": {"formation_energy_eV_per_atom": -0.184, "energy_above_hull_meV_per_atom": 100, "cohesive_energy_eV_per_atom": 2.1, "band_gap_eV": 0.0, "states_at_fermi_level_per_eV_per_atom": 0.63, "unenhanced_sommerfeld_coefficient_mJ_per_K2_per_mol_of_atoms": 1.49, "density_g_per_cm3": 4.56, "volume_Å3_per_atom": 25.91, "magnetic_order": "none", "dimensions_of_bonding": 3, "is_polar": false, "nearest_neighbours_Å": {"Zn–Zn": 2.69, "Sc–Zn": 2.94, "Sr–Zn": 3.29}, "neighbours": {"Sr1": "8 Zn at 3.29 Å and 4 Sr at 3.70 Å", "Sr2": "8 Zn (4 at 3.32 and 4 at 3.41 Å), 1 Sc at 3.53 Å and 4 Sr at 3.70 Å", "Sc": "8 Zn at 2.94 Å and 2 Sr at 3.53 Å", "Zn1": "8 Sr (4 at 3.29 and 4 at 3.32 Å)", "Zn2": "1 Zn at 2.69 Å, 4 Sc at 2.94 Å and 4 Sr at 3.41 Å"}, "shortest_distances_of_other_pairs_Å": {"Sc–Sc": 3.7}, "lowest_mixture_of_other_formulas": [{"formula": "SrScZn4", "space_group": "P6/mmm", "share_of_atoms": 0.75, "formation_energy_eV_per_atom": -0.378, "structure_is_by_analogy": true}, {"formula": "Sr", "share_of_atoms": 0.25}], "energy_above_that_mixture_meV_per_atom": 100}, "notes_on_the_results": {"notes": ["DFT reaches this structure both by itself and after a learned potential has taken the relaxation's first steps. No distortion of lower symmetry was looked for, except any that an order of spins or orbitals brings, so the crystal may be unstable against one.", "No lower state came from starting with parallel spins."]}, "run_times": {"relaxation_and_ground_state": ["The learned potential PET-MAD, first guess at the structure, which DFT may not use (8 atoms): 16 s on 4 vCPUs (AMD EPYC).", "r²SCAN single point, 6 runs (8 atoms): from 5 s (196 k-points, light settings) to 23 s (50 k-points, spin-polarised) on 4 vCPUs (AMD EPYC), summing to 89 s.", "r²SCAN relaxation, 3 runs (8 atoms): from 18 s (196 k-points, 4 steps) to 23 s (64 k-points, spin-polarised, 6 steps) on 4 vCPUs (AMD EPYC), summing to 64 s.", "r²SCAN single point with band energies (8 atoms, 256 k-points, bands at 123 k-points): 10 s on 16 vCPUs (AMD EPYC).", "Together these used 14 vCPU-minutes."]}}